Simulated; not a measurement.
{"formula": "MgCdSi2P4", "space_group": "I-4", "property": "vacancy", "of": {"defect": "P vacancy", "charge": 0}, "method": {"name": "r²SCAN supercell, relaxed in a fixed cell", "program": "dft", "known_error": "In 25 pure metals the vacancy's energy was 0.3 eV from the measured one on average and up to 1.1 eV off, and five vacancies other than O's in compounds with a gap were 0.2 to 1.1 eV too low; no alloy or metallic compound was checked, and of magnetic compounds only two oxides, whose O vacancies were 0.3 and 0.9 eV too high."}, "notes": ["It is in a supercell of 64 atoms that repeats every 11.4 Å.", "In the compound the chemical potential of P is at most its element's, and wherever it is lower, the vacancy costs less by as much.", "Only the neutral defect was calculated, though in a crystal with a gap a charged one may cost less.", "The remaining notes are on the crystal's structure and ground state.", "The gap in r²SCAN is typically 20 to 30% too narrow, by our tests."], "values": {"formation_energy_with_its_atom_put_in_its_element_eV": 3.15, "the_same_with_no_atom_moved_eV": 3.45, "element_as": "black P (space group Cmce; measured enthalpies usually start from red P or else from white P, which lies higher)", "change_of_net_moment_muB": 1.0}, "structure": {"cell": {"a": 5.702, "c": 10.355}, "sites": [["Mg", "2a", 0, 0, 0], ["Cd", "2c", 0, 0.5, 0.25], ["Si", "2b", 0, 0, 0.5], ["Si", "2d", 0, 0.5, 0.75], ["P", "8g", 0.2056, 0.253, 0.6231]], "relaxed_in": "r²SCAN", "starting_structure": "a calculated one from the Open Quantum Materials Database"}, "ground_state": {"method": "r²SCAN", "program": "dft", "energy_above_hull_meV_per_atom": 0, "magnetic_order": "none"}, "notes_on_the_results": {"notes": ["Relaxing moves the nearest atoms: 2 Si by 0.04 to 0.18 Å inwards; 1 Mg by 0.43 Å inwards; 1 Cd by 0.17 Å outwards. The only distance that shortens by 0.4 Å or more, to under 3.6 Å, is Mg–Si, from 3.85 to 3.18 Å.", "The crystal's gap in r²SCAN is 1.72 eV, and the vacancy leaves 1.0 electrons in it, about 0.6 eV above the valence band, and 1.0 empty states in it, about 1.3 eV above the valence band.", "A learned potential (PET-OMat) gave DFT its first guess, and found no other low minimum by pushing the atoms around this vacancy. From the undistorted crystal, DFT reached the same energy."]}, "run_times": {"this_property": ["The learned potential PET-OMat, relaxations of a supercell with a vacancy (63 atoms, 1 defect position): 44 s on 16 vCPUs (AMD EPYC).", "r²SCAN relaxation in a fixed cell, 5 runs (9 k-points): from 34 s (64 atoms, 4 steps) to 93 s (63 atoms, spin-polarised, 6 steps) on 16 vCPUs (AMD EPYC), summing to 4.9 min.", "r²SCAN single point, 6 runs (63 atoms, spin-polarised): from 33 s (9 k-points) to 57 s (16 k-points) on 16 vCPUs (AMD EPYC), summing to 3.9 min.", "r²SCAN single point, 2 runs (8 atoms): 6 s (72 k-points) and 6 s (128 k-points) on 4 vCPUs (AMD EPYC).", "Together these used 2.6 vCPU-hours.", "Its runs, timed or not, include those on the perfect crystal, but not any shared ones behind its element's energy."]}}